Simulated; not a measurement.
{"formula": "SrCu2SiS4", "space_group": "I222", "property": "dielectric response", "method": {"name": "r²SCAN perturbation theory, at 0 K", "program": "dft", "known_error": "In our tests against measurements, in r²SCAN, electronic permittivities over 5, in transition metals' compounds, were typically 16% too high (12 crystals)."}, "notes": ["In our tests on crystals that have gaps under 1.5 eV and no Pb or Bi, the electronic permittivity was up to 40% off.", "Our six compounds of Cu had electronic permittivities 15 to 38% too high.", "The indices and the reflectance, at normal incidence, hold well below the gap and above the vibrations, and the polarisability is by Clausius and Mossotti's relation. A single permittivity is a mean over directions, and the single index and the reflectance follow from the mean electronic permittivity. The principal indices are listed lowest first, and the birefringence is their spread.", "Tensors have x along a and y in the plane of a and b, and a Born tensor is that of the atom at its site's listed position, with a row for each direction of the field.", "The listed frequencies are harmonic, at Γ and transverse, with each degenerate set given once, and a negative one is imaginary. Stability away from Γ wasn't calculated.", "The remaining notes are on the crystal's structure and ground state.", "r²SCAN puts Cu's and Ag's filled d levels too high, so such a compound's gap is typically 0.6 to 1.1 eV too narrow, and can close."], "caution": "Some of these results are doubtful; see the notes after them.", "structure": {"cell": {"a": 6.17, "b": 6.789, "c": 7.741}, "sites": [["Sr", "2a", 0, 0, 0], ["Cu", "4j", 0, 0.5, 0.179], ["Si", "2c", 0, 0, 0.5], ["S", "8k", 0.2008, 0.1801, 0.34]], "relaxed_in": "r²SCAN", "starting_structure": "a calculated one from the Alexandria database"}, "values": {"static_permittivity": null, "electronic_permittivity": 6.07, "ionic_permittivity": null, "refractive_index": 2.46, "principal_refractive_indices": [2.386, 2.461, 2.541], "birefringence": 0.154, "reflectance_below_the_gap": 0.179, "electronic_polarisability_Å3_per_formula_unit": 24.3, "static_permittivity_tensor": null, "electronic_permittivity_tensor": [[6.45, 0, 0], [0, 6.06, 0], [0, 0, 5.69]], "born_charges_e": [{"site": "Sr", "mean": 2.68, "tensor": [[2.21, 0, 0], [0, 2.9, 0], [0, 0, 2.93]]}, {"site": "Cu", "mean": 0.84, "tensor": [[0.79, -0.34, 0], [-0.35, 1.1, 0], [0, 0, 0.63]]}, {"site": "Si", "mean": 2.82, "tensor": [[3.16, 0, 0], [0, 2.3, 0], [0, 0, 3.0]]}, {"site": "S", "mean": -1.79, "tensor": [[-1.74, -0.62, 0.15], [-0.36, -1.85, 0.36], [-0.03, 0.38, -1.8]]}], "infrared_active_frequencies_cm-1": [-46, -44, 71, 72, 85, 134, 153, 168, 189, 226, 256, 284, 327, 338, 504, 506, 511], "permittivity_that_each_adds": null, "other_optical_frequencies_cm-1": [66, 203, 271, 388], "highest_polar_longitudinal_frequency_cm-1": 534}, "ground_state": {"method": "r²SCAN", "program": "dft", "energy_above_hull_meV_per_atom": 39, "magnetic_order": "none"}, "notes_on_the_results": {"notes": ["The least direct gap is only 1.13 eV in r²SCAN, whose gaps are usually too narrow, so the electronic permittivity and the figures that grow with it may be too large. In our tests r²SCAN's ε∞ was 7% above measurement in GaAs, but 29% in Cu₂O, whose band edge has d states.", "The static permittivity is too unsure to count as a result. A vibration at Γ is imaginary, at 46i cm⁻¹, so in r²SCAN the crystal would distort, unless zero-point motion or heat holds it. The ions' response holds only at a minimum. Moving the atoms along the vibration at 46i cm⁻¹ would lower the space group to C2. From the electrons and the real vibrations alone, the static permittivity would be 9.76 along a, 10.5 along b and 10.5 along c, with a mean of 10.3. That leaves out a polar vibration that came out imaginary or at zero, so a real crystal's value may be far higher for a field along that vibration's dipole.", "The lowest optical vibration's kinetic energy is 93% Cu, and the highest one's 60% Si and 39% S."]}, "run_times": {"this_property": ["r²SCAN DFPT Γ-point phonons, permittivity and Born charges with their ground state (8 atoms, 5×5×5 k-mesh, further k-points of its own for the field's response): 60 s on 16 vCPUs (Intel Xeon)."]}}